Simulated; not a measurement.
{"formula": "Ca2Pt4CuSi3", "space_group": "P-4m2", "property": "relaxed structure and formation energy", "method": {"name": "r²SCAN", "program": "our DFT code", "known_error": "On alloys and other crystals with few anions or none in our tests, it missed measured formation enthalpies by 0.05 eV per atom and volumes by 1.5% on average. Its competing phases and elements may have used any of our builds. Put on one zero, their energies agreed within 0.13 meV per atom in nine of ten, but about one magnetic run in fifty ended in another state."}, "notes": ["A learned potential took the relaxation's first steps, and DFT finished it. No distortion of lower symmetry was looked for, except any that an order of spins or orbitals brings, so the crystal may be unstable against one.", "The values with spin–orbit coupling rest on a further run, with no atom moved. All the others leave it out. In our tests on six compounds, our DFT code and VASP differed by 0.01 eV per atom on average in the coupling's effect on the formation energy.", "The hull is built from a list of measured and predicted phases of these elements, in the same method. Most of those were relaxed by a learned potential and then loosely by DFT, which in a few left the potential's cell as it was.", "In our tests the cohesive energies of 22 transition metals missed by 0.4 eV per atom on average, and a compound carries its elements' errors in proportion.", "The states at the Fermi level are averaged over about 0.1 eV.", "A label such as Pt1 counts that element's sites, in the structure's order.", "The formation energy is relative to fcc Ca, fcc Pt, fcc Cu and diamond Si.", "Our list of phases has no other structure of this formula, so none was compared."], "caution": "Some of these results are doubtful; see the notes after them.", "structure": {"cell": {"a": 4.177, "c": 9.962}, "sites": [["Ca", "2g", 0, 0.5, 0.258], ["Pt", "1a", 0, 0, 0], ["Pt", "1b", 0.5, 0.5, 0], ["Pt", "2g", 0, 0.5, 0.6344], ["Cu", "1c", 0.5, 0.5, 0.5], ["Si", "1d", 0, 0, 0.5], ["Si", "2g", 0, 0.5, 0.8697]], "relaxed_in": "r²SCAN", "before_relaxation": {"source": "a calculated one from the Alexandria database", "space_group": "P-4m2", "cell": {"a": 4.192, "c": 10.12}, "sites": [["Ca", "2g", 0, 0.5, 0.2581], ["Pt", "1a", 0, 0, 0], ["Pt", "1b", 0.5, 0.5, 0], ["Pt", "2g", 0, 0.5, 0.6363], ["Cu", "1c", 0.5, 0.5, 0.5], ["Si", "1d", 0, 0, 0.5], ["Si", "2g", 0, 0.5, 0.8691]]}}, "values": {"formation_energy_eV_per_atom": -0.927, "energy_above_hull_meV_per_atom": 12, "cohesive_energy_eV_per_atom": 5.41, "band_gap_eV": 0.0, "states_at_fermi_level_per_eV_per_atom": 0.52, "unenhanced_sommerfeld_coefficient_mJ_per_K2_per_mol_of_atoms": 1.22, "density_g_per_cm3": 9.63, "volume_Å3_per_atom": 17.38, "magnetic_order": "none", "formation_energy_with_spin_orbit_eV_per_atom": -0.909, "band_gap_with_spin_orbit_eV": 0.0, "states_at_fermi_level_with_spin_orbit_per_eV_per_atom": 0.52, "dimensions_of_bonding": 3, "is_polar": false, "nearest_neighbours_Å": {"Pt–Si": 2.34, "Pt–Cu": 2.48, "Ca–Pt": 3.14}, "neighbours": {"Ca": "8 Pt (4 at 3.14 and 4 at 3.31 Å), 2 Cu at 3.19 Å and 6 Si (2 at 3.19 and 4 at 3.22 Å)", "Pt1 and Pt2": "4 Si at 2.46 Å, 4 Pt at 2.95 Å and 4 Ca at 3.31 Å", "Pt3": "3 Si (1 at 2.34 and 2 at 2.48 Å), 2 Cu at 2.48 Å and 4 Ca at 3.14 Å", "Cu": "4 Pt at 2.48 Å, 4 Si at 2.95 Å and 4 Ca at 3.19 Å [distorted cuboctahedron]", "Si1": "4 Pt at 2.48 Å, 4 Cu at 2.95 Å and 4 Ca at 3.19 Å [distorted cuboctahedron]", "Si2": "5 Pt (1 at 2.34 and 4 at 2.46 Å) and 4 Ca at 3.22 Å"}, "shortest_distances_of_other_pairs_Å": {"Si–Si": 3.93}, "lowest_mixture_of_other_formulas": [{"formula": "CaPt2Si2", "space_group": "P4/nmm", "share_of_atoms": 0.5, "formation_energy_eV_per_atom": -1.013, "structure_is_by_analogy": true}, {"formula": "CaPt2Si", "space_group": "Cmcm", "share_of_atoms": 0.4, "formation_energy_eV_per_atom": -1.082, "structure_is_from": "our own calculations"}, {"formula": "Cu", "share_of_atoms": 0.1}], "energy_above_that_mixture_meV_per_atom": 12}, "notes_on_the_results": {"notes": ["In a separate calculation of its elastic constants at 0 K, a strain lowered the structure's energy, so it came out mechanically unstable. These values are for it undistorted.", "No lower state came from starting with parallel or opposed spins."]}, "run_times": {"relaxation_and_ground_state": ["The learned potential PET-MAD, first guess at the structure, which DFT may not use (10 atoms): 10 s on 4 vCPUs (AMD EPYC).", "Our DFT code, r²SCAN single point, 10 runs: from 12 s (10 atoms, 196 k-points, light settings) to 78 s (20 atoms, 98 k-points, spin-polarised, light settings) on 4 vCPUs (AMD EPYC), summing to 4.4 min.", "Our DFT code, r²SCAN single point, 2 runs (20 atoms, spin-polarised, light settings): 24 s (108 k-points) and 27 s (128 k-points) on 16 vCPUs (AMD EPYC).", "Our DFT code, r²SCAN relaxation (10 atoms, 256 k-points, 5 steps): 15 s on 16 vCPUs (AMD EPYC).", "Our DFT code, r²SCAN single point with band energies (10 atoms, 256 k-points, bands at 126 k-points): 15 s on 16 vCPUs (AMD EPYC).", "Our DFT code, r²SCAN single point with density of states (10 atoms, 147 k-points, 1,176-point k-mesh for the density of states): 25 s on 4 vCPUs (AMD EPYC).", "Our DFT code, r²SCAN+SOC single point with density of states (10 atoms, 147 k-points, 1,176-point k-mesh for the density of states): 41 s on 16 vCPUs (AMD EPYC).", "Together these used 52 vCPU-minutes."]}}